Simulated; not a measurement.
{"material": "amorphous Ge₅₀Sb₁₉S₃₁", "family": "selector and phase-change alloys", "design": {"base": "Ge", "second": "Sb", "second_percent": 19, "third": "S", "third_percent": 31, "fourth": null, "fourth_percent": 0}, "nominal_atomic_percent": {"Ge": 50.0, "S": 31.0, "Sb": 19.0}, "method": "One cell of this glass, which learned potentials quenched from the melt and DFT then relaxed. One cell's values scatter about the glass's. The melts were cooled under a load, which was chosen to bring six trial glasses near their measured densities. So fast a quench leaves more disorder than a real glass has, and the composition may really crystallise or unmix. VASP then calculated the cells in r²SCAN+rVV10 at one k-point, without spin. A cell counts as relaxed if no force is over 0.15 eV/Å. A learned potential proposes how the ions follow a strain or a field, and directions in which it slides are pinned. That can leave one cell's modulus a fifth too high. The moduli are Voigt's averages, an upper bound. Neighbours are counted within 0.4 Å of the sum of their covalent radii but not across four-membered rings, and their means are over the atoms. The mean bond length averages each kind of bond's median. The formation energy is from the elements' crystals and molecules, whose runs had their own cutoff and k-meshes, with no correction. The electrons' responses are plain r²SCAN's. The spectrum is of independent electrons on a finer mesh, with the empty bands raised by HSE06's shift. Tauc's line is fitted where α is 100,000 to 400,000 per cm. The index is at 1550 nm, from that spectrum alone. The index leaves out the defects' absorption, below the Tauc gap or under 0.25 eV in r²SCAN. A nearly gapless cell's index can be a fifth from the others'.", "check_against_measurements": {"summary": "Against measurements on chalcogenide films and glasses, this method's mean error, and its root-mean-square error in a change, were: density 3% low and 4% (32 cases, and 1 with no value); Young's modulus 14% low and 20% (32 cases); index 7% high and 11% (18 cases); dielectric constant κ 4% high and 24% (8 cases, and 2 with no value); Tauc gap 22% low and 29% (27 cases). Over amorphous materials of all sorts, they were 1% high and 2% for 50 bond lengths, and 1% high and 13% for 53 coordination numbers. Between like materials the Tauc gap did no better than predicting no change. There were too few cases to judge dielectric constant κ. No formation energy or thermal conductivity was compared.", "properties": {"density": {"bar": "met", "least_change_taken_as_resolved": "10%"}, "Young's modulus": {"bar": "missed, with an error in a change of 20%, against a bar of 13% and 44% for predicting no change", "least_change_taken_as_resolved": "22%"}, "refractive index": {"bar": "missed, with an error in a change of 11%, against a bar of 3.5% and 22% for predicting no change", "least_change_taken_as_resolved": "13%"}, "mean bond length": {"bar": "missed, with an error in a change of 2.7% among films, against a bar of 2% and 22% for predicting no change", "least_change_taken_as_resolved": "4%"}, "mean coordination number": {"bar": "missed, with an error in a change of 13% (15% among films), against a bar of 10% and 69% for predicting no change", "least_change_taken_as_resolved": "17%"}}, "failed": {"Tauc gap, between like materials": "an error in a change of 29%, against a bar of 9% and 24% for predicting no change"}}, "atoms_in_the_cell": {"Ge": 52, "S": 32, "Sb": 20}, "density_g_per_cm3": 4.657, "youngs_modulus_gpa": 45.426, "mean_coordination": 3.173, "mean_bond_length_angstrom": 2.492, "formation_energy_ev_per_atom": -0.032, "bulk_modulus_gpa": 33.174, "shear_modulus_gpa": 17.859, "failures": [], "structure_from_the_learned_potential": {"cubic_cell_side_angstrom": 13.802, "positions_angstrom": {"Ge": [[0.767, 12.673, 0.984], [8.767, 8.316, 1.281], [9.663, 3.846, 6.752], [10.084, 9.641, 10.478], [5.086, 6.536, 3.122], [12.983, 4.848, 7.081], [2.965, 4.87, 9.377], [9.325, 13.733, 0.986], [8.37, 10.519, 0.24], [4.136, 5.528, 7.189], [5.397, 7.758, 6.835], [11.11, 6.827, 3.436], [12.313, 12.251, 8.292], [11.411, 1.349, 0.755], [10.163, 12.867, 7.146], [12.818, 5.14, 13.248], [6.04, 12.592, 5.23], [9.733, 3.738, 12.238], [4.981, 3.177, 0.252], [8.743, 0.242, 8.756], [2.8, 5.997, 3.776], [11.488, 11.78, 10.617], [10.45, 7.69, 12.043], [5.183, 6.9, 0.671], [13.078, 0.342, 2.254], [8.633, 5.999, 12.029], [10.283, 4.511, 2.848], [5.884, 8.375, 4.476], [7.598, 13.017, 2.832], [3.578, 5.276, 13.542], [8.962, 10.761, 6.696], [4.354, 0.812, 3.16], [0.05, 7.563, 5.688], [4.248, 11.161, 8.704], [9.959, 13.781, 10.862], [8.237, 0.395, 12.602], [6.625, 3.147, 9.564], [0.363, 1.067, 6.507], [0.254, 10.911, 6.938], [4.005, 1.065, 13.028], [7.569, 6.333, 0.439], [7.642, 5.26, 6.281], [1.835, 5.257, 1.566], [8.299, 8.595, 3.808], [0.44, 9.016, 0.116], [2.848, 10.276, 5.403], [11.036, 3.787, 0.608], [2.984, 0.851, 6.879], [4.852, 2.014, 5.473], [2.889, 1.668, 9.274], [7.482, 7.136, 8.069], [12.174, 12.734, 4.02]], "S": [[5.802, 3.896, 7.312], [4.305, 3.235, 10.333], [12.556, 9.447, 5.538], [6.385, 1.046, 2.173], [0.255, 12.719, 5.36], [4.684, 10.153, 3.929], [1.981, 11.185, 9.275], [7.772, 2.601, 12.332], [12.85, 5.822, 4.724], [3.742, 2.955, 2.319], [9.372, 7.046, 5.068], [3.838, 12.506, 6.569], [0.032, 6.516, 1.022], [13.49, 0.336, 8.65], [2.695, 4.675, 5.605], [0.465, 1.918, 3.323], [0.227, 6.943, 7.767], [3.677, 9.128, 7.426], [12.598, 1.067, 12.677], [12.246, 6.458, 11.486], [1.45, 3.355, 8.629], [10.875, 8.065, 0.454], [10.296, 11.689, 0.566], [1.859, 7.985, 4.432], [2.413, 8.795, 12.753], [6.754, 0.893, 6.044], [6.676, 11.457, 1.307], [6.779, 11.109, 6.922], [9.233, 10.54, 4.426], [9.322, 2.48, 8.57], [0.609, 4.029, 12.122], [10.871, 5.353, 7.904]], "Sb": [[6.515, 6.235, 10.427], [3.446, 12.994, 1.051], [5.614, 9.051, 11.02], [1.802, 0.87, 11.536], [9.943, 0.213, 4.763], [7.892, 4.006, 1.766], [5.864, 13.298, 11.821], [6.11, 0.425, 9.064], [7.865, 10.75, 11.411], [1.51, 2.624, 1.221], [11.453, 2.191, 10.695], [11.261, 2.83, 4.838], [2.282, 11.867, 11.577], [6.274, 4.371, 4.07], [4.606, 9.432, 13.748], [1.116, 10.438, 2.366], [9.86, 8.539, 7.954], [13.432, 11.456, 12.569], [12.136, 10.183, 3.107], [1.901, 6.131, 11.6]]}}, "structure_relaxed_by_dft": {"cubic_cell_side_angstrom": 13.716, "positions_angstrom": {"Ge": [[0.85, 12.617, 1.004], [8.691, 8.29, 1.168], [9.598, 3.725, 6.763], [9.984, 9.525, 10.315], [5.041, 6.541, 3.05], [12.883, 4.744, 7.059], [3.034, 4.91, 9.3], [9.269, 13.664, 1.064], [8.309, 10.477, 0.125], [4.081, 5.583, 7.062], [5.437, 7.795, 6.731], [11.094, 6.76, 3.387], [12.218, 12.198, 8.203], [11.367, 1.303, 0.755], [10.06, 12.793, 7.082], [12.679, 5.148, 13.157], [5.972, 12.607, 5.177], [9.668, 3.666, 12.083], [4.973, 3.21, 0.277], [8.602, 0.169, 8.725], [2.754, 6.015, 3.742], [11.385, 11.652, 10.473], [10.386, 7.635, 11.878], [5.166, 6.85, 0.59], [13.051, 0.353, 2.279], [8.592, 5.941, 11.909], [10.301, 4.43, 2.881], [5.875, 8.399, 4.367], [7.573, 12.911, 2.895], [3.518, 5.247, 13.43], [8.902, 10.669, 6.587], [4.31, 0.79, 3.233], [0.068, 7.511, 5.707], [4.306, 11.126, 8.813], [9.882, 13.621, 10.804], [8.191, 0.348, 12.563], [6.631, 3.057, 9.732], [0.336, 1.138, 6.41], [0.287, 10.87, 6.95], [3.991, 1.1, 12.978], [7.545, 6.248, 0.409], [7.519, 5.078, 6.318], [1.77, 5.315, 1.543], [8.275, 8.575, 3.673], [0.386, 8.946, 13.681], [2.864, 10.357, 5.474], [10.924, 3.723, 0.579], [2.978, 0.929, 6.762], [4.952, 2.104, 5.515], [2.896, 1.626, 9.176], [7.433, 7.036, 8.008], [12.119, 12.642, 4.009]], "S": [[5.664, 3.853, 7.288], [4.243, 3.211, 10.317], [12.476, 9.372, 5.564], [6.337, 1.037, 2.244], [0.322, 12.669, 5.315], [4.611, 10.151, 3.876], [1.981, 11.192, 9.213], [7.656, 2.55, 12.184], [12.819, 5.777, 4.7], [3.756, 2.99, 2.357], [9.262, 6.961, 4.92], [3.911, 12.471, 6.621], [13.631, 6.553, 1.067], [13.315, 0.429, 8.559], [2.651, 4.64, 5.525], [0.43, 2.023, 3.346], [0.241, 6.847, 7.782], [3.728, 9.116, 7.418], [12.526, 0.869, 12.589], [12.196, 6.422, 11.345], [1.489, 3.409, 8.582], [10.83, 8.054, 0.353], [10.253, 11.624, 0.554], [1.898, 7.988, 4.499], [2.412, 8.623, 12.629], [6.833, 0.935, 6.064], [6.654, 11.317, 1.336], [6.706, 10.982, 6.782], [9.205, 10.519, 4.321], [9.26, 2.393, 8.604], [0.543, 3.946, 12.125], [10.763, 5.254, 7.932]], "Sb": [[6.441, 6.131, 10.356], [3.476, 12.926, 1.084], [5.486, 8.975, 10.944], [1.812, 0.906, 11.452], [9.887, 0.241, 4.681], [7.929, 3.96, 1.778], [5.775, 13.121, 11.89], [5.987, 0.353, 9.196], [7.756, 10.693, 11.188], [1.534, 2.676, 1.222], [11.419, 2.103, 10.575], [11.298, 2.749, 4.873], [2.204, 11.806, 11.574], [6.232, 4.392, 4.011], [4.564, 9.413, 13.692], [1.079, 10.246, 2.267], [9.803, 8.406, 7.804], [13.217, 11.531, 12.527], [12.037, 10.083, 3.093], [1.84, 6.059, 11.488]]}}, "run_times": ["melt and quench on a learned NEP in LAMMPS, and an anneal on PET-MAD-S 1.6, 6 runs (96 to 104 atoms): 852 to 1,157 s each on 4 vCPUs (AMD EPYC, Intel Xeon).", "r²SCAN+rVV10 relaxation in VASP, 6 runs (96 to 104 atoms): 612 to 1,161 s each on 16 vCPUs (AMD EPYC, Intel Xeon).", "r²SCAN response to a field in VASP, with no result, 2 runs: 115 to 12,141 s each on 16 vCPUs (AMD EPYC).", "r²SCAN+rVV10 elastic constants in VASP, 6 runs (96 to 104 atoms): 781 to 1,265 s each on 16 vCPUs (AMD EPYC, Intel Xeon).", "HSE06 levels in VASP, 4 runs (96 to 104 atoms): 153 to 249 s each on 16 vCPUs (AMD EPYC).", "r²SCAN optical spectrum in VASP, 4 runs (96 to 104 atoms): 418 to 524 s each on 16 vCPUs (AMD EPYC, Intel Xeon).", "r²SCAN response to a field in VASP, 2 runs (96 to 104 atoms): 7,161 to 8,874 s each on 16 vCPUs (AMD EPYC).", "a step, with no result: 975 s on 16 vCPUs (AMD EPYC)."]}